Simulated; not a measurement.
{"property": "core-level binding energies and their shifts (XPS)", "surface": "hydroxylated monoclinic HfO₂(-111), with 2.3 terminal OH and 2.3 bridging OH per nm²", "species": "CF3COOH (trifluoroacetic acid), after a reaction on the surface. It is split into C2F3O2 (bonded to the surface's Hf) and H (bonded to the surface's O). Within the adsorbate 1 O–H bond opened. Within the slab 1 Hf–O bond opened and 1 Hf–O bond formed.", "structure_from": "r²SCAN+rVV10 in our DFT code relaxed it, after a search with a learned potential. That search was for the whole adsorbate and met this product on the way, so other products may lie lower, and the barrier to it wasn't calculated. In that functional it lies at -2.66 eV from the clean slab and the free adsorbate.", "series": ["Core levels of the products of the adsorption of the carboxylic acids, RCOOH, on hydroxylated monoclinic HfO₂(-111), with 2.3 terminal OH and 2.3 bridging OH per nm², changing the group R", "Core levels of the products of the adsorption of CF3COOH on hydroxylated crystalline oxides, changing the oxide", "Core levels of the products of the adsorption of CF3COOH on the metals, nitrides and oxides that meet in selective deposition, changing the surface", "Core levels of the products of the adsorption of CF3COOH on monoclinic HfO₂(-111), changing how the surface is ended"], "slab": "The slab was cut from the bulk crystal, with 3 trilayers, of which the lowest is held. Water was split on it, at places that were sought with the learned potential PET-MAD and ranked in r²SCAN+rVV10. Its back has the same ending, which is held too. Here its cell has 13 H, 80 O, 36 Hf, 2 C and 3 F in all, on 1.31 nm², which makes 0.76 of the added species per nm². A terminal OH can lean over to bridge two Hf at almost no change of energy, so an adsorbate can move it. On the like face of ZrO₂ every OH is bridging.", "definition": "A binding energy is the energy that takes one electron out of that atom's core shell, with the other electrons relaxed and the nuclei held, as in the main line of an X-ray photoelectron spectrum (XPS). It counts from the clean face's vacuum level, with the substrate's own lines held where they are on the clean face, as spectra are aligned in practice. A measured spectrum counts from the sample's Fermi level, and so lies several eV lower, so it's the distances between the lines here, the substrate's included, that compare with one. A shift is this line less the other, so that a positive one is a higher binding energy. Its initial-state part is the change in the depth of the shell's Kohn–Sham level without a hole, and its final-state part is the rest, which is negative where the hole is better screened. Satellites, multiplets and vibrations are left out.", "method": "Plane-wave PAW DFT in VASP 6.6.1, in r²SCAN, HSE06 and PBEsol, all on that one structure, with a cutoff of 450 eV, real-space projectors, Gaussian smearing of 0.05 eV, the Γ point, and the Coulomb kernel cut off across the vacuum. The PAW files are H, O, Hf_sv_GW, C and F. Each energy is the difference of two self-consistent total energies, with and without the hole (ΔSCF). The hole is spherical and has no spin, and the rest of the core is frozen. The runs have no spin. The electron leaves the slab. Our own classical correction turns the thin slab, with a hole in every cell, into a thick solid with one hole. It treats the hole as a charge in a layered dielectric (after Komsa and Pasquarello, Phys. Rev. Lett. 110, 095505, 2013), whose permittivity is the slab's own answer to a field in r²SCAN. With a hole the bands' fillings are held, with few or no empty bands, so VASP's warnings of too few bands and of their order are expected. The energy is minimised until a step gains under 3 meV, or for at most 16 steps (twice, if those still gain over 30), in PBEsol from the ground state's orbitals, and then in each other functional from the last one's. That aims at the state which grows out of the ground state, though where the hole pulls an empty level down, electrons can drift into it. Charges are Bader's, from critic2, and count the hole's own. They're only a rough guide to a shift, since a hole makes its atom's basin swell, and the border between two atoms of one element moves easily. So a species' gain of Bader electrons overstates what the hole draws from the slab, most of all where its atom is bonded to the surface. A bond here is a distance within about 0.4 Å of the sum of two covalent radii.", "scale": "The calculation gives only differences, so each functional is made to match one measured line of each element, which no shift depends on: O 1s at 539.9 eV in H2O gas (as given by Ozaki et al., 2016); F 1s at 694.31 eV in HF gas (as given by Beach, 1985); C 1s at 290.84 eV in CH4 gas (as given by Wang and Chong, 2025); Hf 4f7/2 at 14.2 eV from the Fermi level in hafnium (as given by the X-Ray Data Booklet), with HSE06 made to match r²SCAN on HfCl4 gas instead. ", "known_errors": "Our lab check was on OH, water and small molecules on oxides, half of them on TiO₂. r²SCAN missed 14 measured shifts between two lines of one element in one sample by 0.30 eV on average, or 11% of their mean size (HSE06 by 0.31 eV and PBEsol by 0.29 eV), and by 1.1 at most, and had the right sign in 14 of the 14 of 0.2 eV or more. It missed 4 distances between lines of unlike elements by 0.34 eV on average, or 0.16% (HSE06 by 0.26 eV and PBEsol by 0.53 eV), and by 0.5 at most. That met our own marks. It had no case like this one, with such a species on this sort of substrate, so these values' errors may be larger. A transition metal's own line in a compound is less sure: r²SCAN missed 6 measured shifts of Ti, Cr, Fe and Co between gases by 0.45 eV on average, or 18% (HSE06 by 0.30 eV). The scale of Hf is set in a metallic crystal, and carries over to other materials less well. On such scales r²SCAN's binding energies of gases were off from measurements by -0.1 to +0.1 eV for Sn, -1.2 to -0.3 eV for Ti, -1.1 to -0.3 eV for Cr, +0.3 to +0.4 eV for Fe and +0.2 to +0.9 eV for Co (at most 0.3%), and no other element was tested. A distance between such a line and another element's has that error too, and shifts between like compounds should be surer. On the molecules by which we chose the PAW files, r²SCAN's shifts differed on average from those of all-electron PySCF, whose whole core relaxes, by 0.03 eV for O (2%; 8 molecules; 0.05 eV in the final-state part alone), 0.03 eV for F (3%; 8 molecules; 0.01 eV in the final-state part alone), 0.05 eV for C (1%; 10 molecules; 0.03 eV in the final-state part alone) and 0.04 eV for Hf (2%; 3 molecules; 0.25 eV in the final-state part alone). In tests on a few insulators and semiconductors, a line moved by 0.03 eV on average and 0.16 at most with the holes twice as far apart, at the same coverage (21 holes, in PBEsol); by 0.03 eV on average and 0.10 at most with a thicker slab (9 holes, in PBEsol); by 0.01 eV on average and 0.08 at most with a finer k-mesh (15 holes, in PBEsol); by 0.03 eV on average and 0.13 at most with a cutoff of 600 eV and exact projectors (9 holes, in r²SCAN). Between our thin slabs of one compound, the distance of the substrate's own lines from each other varies by up to about 0.4 eV (0.7 in SrTiO₃). No shift of a surface species from a free molecule was checked against measurements, and such a one also has the error of the face's vacuum level. The lines are for this coverage, and include the field of the species in the other cells. In three PBEsol tests outside metals, a quarter of the coverage moved a line by 0.14 to 0.37 eV, or 14 to 27% of the species' change to the vacuum level. A line also depends on its structure: bonds 0.02 Å shorter moved one molecule's Hf 4f by 0.22 eV.", "substrate": {"about": "Its own lines are of a hole on one atom near the clean slab's middle, which is only 5 Å under its outermost atoms, moved by their initial-state shifts to the mean of that element's atoms there.", "binding_energy_eV": {"Hf 4f7/2": {"r²SCAN": 21.33, "HSE06": 21.31, "PBEsol": 20.97}, "O 1s": {"r²SCAN": 535.2, "HSE06": 535.2, "PBEsol": 535.35}}, "standard_deviation_of_those_atoms'_levels_in_r²SCAN_eV": {"Hf": 0.05, "O": 0.21}, "electronic_permittivity_in_the_slab's_middle_in_r²SCAN": 4.5, "change_of_the_vacuum_level_from_the_clean_face's_in_r²SCAN_eV": 0.07}, "lines": [{"line": "O 1s", "atom": "O1", "which_is": "O in C2F3O2, bonded to C, and to Hf of the surface", "atoms_like_it_with_itself": 2, "bond_lengths_ang": {"C": [1.26], "surface Hf": [2.2]}, "height_over_the_clean_face's_outermost_heavy_atom_ang": 0.1, "binding_energy_eV": {"r²SCAN": 537.7, "HSE06": 537.69, "PBEsol": 537.66}, "shifts": [{"from": "the substrate's own line", "eV": {"r²SCAN": 2.49, "HSE06": 2.5, "PBEsol": 2.31}, "initial-state_part_in_r²SCAN_eV": 1.37, "final-state_part_in_r²SCAN_eV": 1.12}, {"from": "free CF3COOH's O bonded to C", "eV": {"r²SCAN": -1.77, "HSE06": -1.8, "PBEsol": -1.82}, "initial-state_part_in_r²SCAN_eV": 0.12, "final-state_part_in_r²SCAN_eV": -1.89}], "in_r²SCAN": {"bader_charge_without_and_with_the_hole_e": [-1.24, -0.72], "species'_gain_of_bader_electrons_with_the_hole": 0.19, "correction_for_the_hole's_images_already_included_eV": 2.58}}, {"line": "F 1s", "atom": "F2", "which_is": "F in C2F3O2, bonded to C", "atoms_like_it_with_itself": 3, "bond_lengths_ang": {"C": [1.33]}, "height_over_the_clean_face's_outermost_heavy_atom_ang": 2.9, "binding_energy_eV": {"r²SCAN": 693.55, "HSE06": 693.62, "PBEsol": 693.47}, "shifts": [{"from": "free CF3COOH's F bonded to C", "eV": {"r²SCAN": -1.02, "HSE06": -1.0, "PBEsol": -1.07}, "initial-state_part_in_r²SCAN_eV": -0.16, "final-state_part_in_r²SCAN_eV": -0.86}], "in_r²SCAN": {"bader_charge_without_and_with_the_hole_e": [-0.67, 0.07], "species'_gain_of_bader_electrons_with_the_hole": 0.11, "correction_for_the_hole's_images_already_included_eV": 3.01}}, {"line": "C 1s", "atom": "C3", "which_is": "C in C2F3O2, bonded to 2 O and C", "atoms_like_it_with_itself": 1, "bond_lengths_ang": {"O": [1.24, 1.26], "C": [1.55]}, "height_over_the_clean_face's_outermost_heavy_atom_ang": 0.7, "doubt": "Its energy was slow to settle, probably as electrons drifted into a level that the hole pulls down. So every functional's value may include some or all of that transfer, and a measured line may be split, or lie higher. ", "binding_energy_eV": {"r²SCAN": 294.29, "HSE06": 294.68, "PBEsol": 294.05}, "shifts": [{"from": "free CF3COOH's C bonded to 2 O and C", "eV": {"r²SCAN": -2.1, "HSE06": -1.97, "PBEsol": -2.19}, "initial-state_part_in_r²SCAN_eV": -0.09, "final-state_part_in_r²SCAN_eV": -2.01}], "in_r²SCAN": {"bader_charge_without_and_with_the_hole_e": [1.77, 0.58], "species'_gain_of_bader_electrons_with_the_hole": 0.32, "correction_for_the_hole's_images_already_included_eV": 2.6}}, {"line": "C 1s", "atom": "C4", "which_is": "C in C2F3O2, bonded to 3 F and C", "atoms_like_it_with_itself": 1, "bond_lengths_ang": {"F": [1.33, 1.34, 1.35], "C": [1.55]}, "height_over_the_clean_face's_outermost_heavy_atom_ang": 2.3, "binding_energy_eV": {"r²SCAN": 297.7, "HSE06": 298.0, "PBEsol": 297.45}, "shifts": [{"from": "free CF3COOH's C bonded to 3 F and C", "eV": {"r²SCAN": -1.43, "HSE06": -1.38, "PBEsol": -1.47}, "initial-state_part_in_r²SCAN_eV": -0.28, "final-state_part_in_r²SCAN_eV": -1.15}], "in_r²SCAN": {"bader_charge_without_and_with_the_hole_e": [1.88, 0.94], "species'_gain_of_bader_electrons_with_the_hole": 0.14, "correction_for_the_hole's_images_already_included_eV": 2.92}}, {"line": "Hf 4f7/2", "atom": "Hf5", "which_is": "surface Hf bonded to 6 O, and to O of the species", "atoms_like_it_with_itself": 2, "bond_lengths_ang": {"O": [2.06, 2.1, 2.14, 2.15, 2.18, 2.25], "species O": [2.24]}, "height_over_the_clean_face's_outermost_heavy_atom_ang": -1.8, "binding_energy_eV": {"r²SCAN": 21.48, "HSE06": 21.48, "PBEsol": 21.12}, "shifts": [{"from": "the substrate's own line", "eV": {"r²SCAN": 0.16, "HSE06": 0.17, "PBEsol": 0.14}, "initial-state_part_in_r²SCAN_eV": 0.08, "final-state_part_in_r²SCAN_eV": 0.08}], "in_r²SCAN": {"bader_charge_without_and_with_the_hole_e": [2.67, 2.81], "correction_for_the_hole's_images_already_included_eV": 2.29}}, {"line": "O 1s", "atom": "O6", "which_is": "surface O bonded to 2 H and Hf", "atoms_like_it_with_itself": 1, "bond_lengths_ang": {"H": [0.97, 1.01], "Hf": [2.27]}, "hydrogen_bonds": ["donated to O, 1.65 Å from the H"], "height_over_the_clean_face's_outermost_heavy_atom_ang": 0.4, "binding_energy_eV": {"r²SCAN": 538.42, "HSE06": 538.43, "PBEsol": 538.32}, "shifts": [{"from": "the substrate's own line", "eV": {"r²SCAN": 3.21, "HSE06": 3.24, "PBEsol": 2.98}, "initial-state_part_in_r²SCAN_eV": 1.26, "final-state_part_in_r²SCAN_eV": 1.95}], "in_r²SCAN": {"bader_charge_without_and_with_the_hole_e": [-1.32, null], "correction_for_the_hole's_images_already_included_eV": 2.53}}, {"line": "Hf 4f7/2", "atom": "Hf7", "which_is": "surface Hf bonded to 7 O", "atoms_like_it_with_itself": 1, "bond_lengths_ang": {"O": "2.06 to 2.27"}, "height_over_the_clean_face's_outermost_heavy_atom_ang": -1.8, "binding_energy_eV": {"r²SCAN": 21.5, "HSE06": 21.5, "PBEsol": 21.14}, "shifts": [{"from": "the substrate's own line", "eV": {"r²SCAN": 0.18, "HSE06": 0.19, "PBEsol": 0.16}, "initial-state_part_in_r²SCAN_eV": 0.07, "final-state_part_in_r²SCAN_eV": 0.11}], "in_r²SCAN": {"bader_charge_without_and_with_the_hole_e": [2.67, 2.81], "correction_for_the_hole's_images_already_included_eV": 2.28}}], "agreement_of_the_functionals": {"shifts_whose_sign_they_agree_on": 8, "shifts_whose_sign_they_disagree_on": 0, "their_mean_span": "0.12 eV, or 7% of the shifts' mean size"}, "clean_face's_top_atoms'_binding_energies_in_r²SCAN_eV": ["O bonded to H and Hf, 0.0 Å deep: 535.96", "Hf bonded to 7 O, 1.9 Å deep: 21.28", "Hf bonded to 7 O, 2.2 Å deep: 21.59", "O bonded to H and 2 Hf, 0.6 Å deep: 536.22", "O bonded to 3 Hf, 1.3 Å deep: 534.75", "O bonded to 3 Hf, 1.2 Å deep: 535.15", "Hf bonded to 6 O, 1.9 Å deep: 21.52", "O bonded to 4 Hf, 2.8 Å deep: 535.51", "O bonded to 3 Hf, 2.0 Å deep: 534.75", "O bonded to 3 Hf, 1.7 Å deep: 535.11", "O bonded to 3 Hf, 3.2 Å deep: 535.19"], "structure": {"about": "In Å, with z along the outward normal. The atoms with lines are numbered, and the rest of the species and the slab's nearest atoms follow.", "cell_ang": [[11.87, 0.0, 0.0], [-4.945, 11.033, 0.0], [0.0, 0.0, 24.0]], "atoms": ["O1 0.00 0.00 0.00", "F2 -1.79 1.16 2.77", "C3 -1.00 0.46 0.62", "C4 -0.81 0.50 2.15", "Hf5 -2.82 0.95 -1.94", "O6 3.41 -2.75 0.24", "Hf7 2.76 -2.73 -1.94", "O -2.10 0.83 0.18", "F -0.78 -0.76 2.63", "F 0.35 1.09 2.47", "H 3.69 -1.84 0.45", "H 4.25 -3.31 0.29", "O -2.78 0.65 -3.97", "O 2.82 -3.00 -3.98", "O -0.81 1.55 -2.13", "O 4.80 -2.14 -2.04", "O 1.52 -4.34 -1.29", "O 3.90 -4.54 -2.03", "O -4.07 -0.67 -1.30", "O -3.24 3.01 -1.48", "O -1.66 -0.90 -2.00", "O 2.28 -0.67 -1.45", "Hf 0.29 -0.28 -2.16", "O 0.71 -2.29 -2.72", "O -4.87 1.39 -2.74", "O 5.57 -4.23 -0.07", "H -0.80 -2.86 -0.08", "H -4.77 2.64 0.41", "H 6.35 -4.23 0.49", "Hf 5.89 -3.99 -2.10", "Hf -0.23 -4.29 -2.38", "Hf 1.08 -2.17 -4.85", "Hf -5.83 -0.58 -2.38", "Hf -4.53 1.51 -4.85"]}, "run_times": ["the ground state of a slab in VASP, in PBEsol and then r²SCAN and then HSE06, with its answer to a field (134 atoms): 4,294 s on 16 vCPUs (AMD EPYC).", "a core hole of a slab in VASP, in PBEsol and then r²SCAN and then HSE06, 7 runs (134 atoms): 1,850 to 2,685 s each on 16 vCPUs (AMD EPYC, Intel Xeon)."]}